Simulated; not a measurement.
{"formula": "La2Ti2SiO9", "space_group": "C2/m", "property": "point defect", "of": {"defect": "La vacancy", "site": ["La", "4i", 0.1057, 0, 0.6947]}, "method": {"name": "DD-RSH-CAM supercell at one k-point, with the atoms held where r²SCAN left them after a search in PBEsol, and corrected for its size", "program": "VASP 6.6.1, with our DFT code for the band gap and the permittivities, and pydefect 0.10.1 for the correction"}, "notes": ["VASP then ran DD-RSH-CAM on six of the defect's structures and on the perfect cell, with the atoms held. Those are the states that were stable in r²SCAN or might become so, and the hybrid hasn't tested any other charge. The valence-band top is the perfect cell's highest level, moved by r²SCAN's step from its k-point to the true top, and the gap of 5.5 eV is DD-RSH-CAM's by our DFT code. DD-RSH-CAM's share of exact exchange falls from 100% at short range to 22% at long range, which is the inverse of the crystal's electronic permittivity, and is half way between at 0.3 Å. Where a band edge is made of d levels whose shell isn't full, DD-RSH-CAM's gap can be far too wide: by 1 to 3 eV in the monoxides from MnO to NiO (Liu et al., 2020, J. Phys.: Condens. Matter 32, 015502). In our tests it is 0.7 eV too wide in TiO₂, whose shell is empty, and in LiCoO₂, whose cobalt has no moment, it is 6.5 eV where HSE06 gives 4.2.", "At a charge of −1 or above, the vacancy's holes can bond the anions around it in many ways. So further starting structures brought those anions together, or moved one towards the empty site. The most promising new structures, if any, were also relaxed in r²SCAN, and count where it finds them clearly lower. A still lower one isn't ruled out.", "Each charge's spin was chosen at a k-point that splits degenerate levels, and in PBEsol unless another came close there, so a higher one may be the true one. Only the nearest neighbours are listed, so longer bonds may be left out.", "The remaining notes are on the crystal's structure and ground state.", "In a wide-gap oxide of Ti, V, Nb, Ta, Mo or W, the gap in r²SCAN is typically 0 to 15% below the measured edge of absorption, by our tests."], "caution": "Some of these results are doubtful; see the notes after them.", "structure": {"cell": {"a": 17.025, "b": 5.744, "c": 7.66, "beta": 111.09}, "sites": [["La", "4i", 0.1057, 0, 0.6947], ["La", "4i", 0.2114, 0, 0.3042], ["Ti", "4g", 0, 0.2412, 0], ["Ti", "4i", 0.4187, 0, 0.5523], ["Si", "4i", 0.3382, 0, 0.0208], ["O", "4h", 0, 0.2783, 0.5], ["O", "4i", 0.0242, 0, 0.1779], ["O", "4i", 0.2451, 0, 0.8695], ["O", "4i", 0.3463, 0, 0.2368], ["O", "4i", 0.4726, 0, 0.814], ["O", "8j", 0.1169, 0.2576, 0.0126], ["O", "8j", 0.1605, 0.2604, 0.4819]], "relaxed_in": "r²SCAN", "starting_structure": "a measured one from the Crystallography Open Database"}, "values": {"host_band_gap_eV": 5.54, "stable_charges": [2, 1, 0, -1, -3], "transition_levels": [{"charges": "+2/+1", "above_valence_band_eV": 2.32, "below_conduction_band_eV": 3.22}, {"charges": "+1/0", "above_valence_band_eV": 2.33, "below_conduction_band_eV": 3.21}, {"charges": "0/-1", "above_valence_band_eV": 2.43, "below_conduction_band_eV": 3.1}, {"charges": "-1/-3", "above_valence_band_eV": 2.52, "below_conduction_band_eV": 3.02}]}, "ground_state": {"method": "r²SCAN", "program": "our DFT code", "energy_above_hull_meV_per_atom": 0, "magnetic_order": "none"}, "notes_on_the_results": {"notes": ["Charges from +3 to −3 were calculated, in a supercell of 84 atoms whose images lie 9.6 Å apart. There, at one mean-value k-point, away from Γ, VASP relaxed 51 defect structures with PBEsol, and then, with r²SCAN, the best at each charge that the defect held. A relaxation stops, often at its first step in the second functional, once it is predicted to gain under 4 meV more in the first or 8 meV in the second, and that gain is counted. One that runs out of steps may have up to 50 meV left. The size correction (after Kumagai and Oba) uses a static permittivity of 26 to 40 by axis. Of two sites it is on the one that is lowest at a charge of −3, by 0.27 eV in PBEsol. Its other charges were started only there, and on another site its levels may differ.", "As the Fermi level rises through the gap, the defect's charge goes from +2 to +1, then 0, then −1, then −3. (+2/+1) lies 2.32 eV above the valence-band top and 3.22 eV below the conduction-band bottom. (+1/0) lies 2.33 eV above the valence-band top and 3.21 eV below the conduction-band bottom. (0/−1) lies 2.43 eV above the valence-band top and 3.10 eV below the conduction-band bottom. (−1/−3) lies 2.52 eV above the valence-band top and 3.02 eV below the conduction-band bottom. It takes more than one electron at once (negative U), and there the charge −2 lies 0.19 eV higher.", "Counting from the valence-band top, the study from r²SCAN's energies, in HSE06's gap of 4.3 eV, has (+2/−1) at 1.51 eV; (−1/−2) at 1.55 eV; (−2/−3) at 1.67 eV. That puts (+2/−1) 2.74 eV, (−1/−2) 2.70 eV and (−2/−3) 2.58 eV below HSE06's conduction-band bottom. That study's energy at a charge of −2 isn't plain r²SCAN's, whose self-interaction tends to spread a carrier. The trapped hole's energy is taken from its orbital, as calculated in the same structure without that carrier.", "At a charge of −3, its 6 nearest O (at first 2.27 to 2.72 Å away) move by 0.1 to 0.4 Å outwards. At a charge of −1, its 6 nearest O (at first 2.27 to 2.72 Å away) move by 0.1 to 0.9 Å outwards, and two O have formed a bond of 1.48 Å. At a charge of 0, with one unpaired electron and 92% of the atoms' spin on two O, one O atom nearby moves 2.1 Å, and then has 1 O at 1.34 Å. At a charge of +1, with two unpaired electrons and 98% of the atoms' spin on two O, one O atom nearby moves 1.5 Å towards the site, and then has 1 O at 1.23 Å. At a charge of +2, with one unpaired electron and 77% of the atoms' spin on two O, one O atom nearby moves 2.4 Å, into the empty site, and then has 2 O at 1.36 Å.", "At a charge of +1, DD-RSH-CAM leaves a force of 3.7 eV/Å, net of any in the perfect cell, on an atom, so that state might gain up to some tenths of an eV by relaxing. With self-interaction taken out, the study in r²SCAN traps a hole 1.67 eV from the valence-band top, at a charge of −2. Methods can differ by half an eV or more on such a carrier, even on one structure.", "The charges +1 and 0 are stable by 0.05 eV at most, which is within this method's error, so they may not all be stable."], "on_the_method": {"known_error": "This sort of defect wasn't checked systematically, but donors' levels deeper than 0.1 eV were 0.4 eV from measured ones on average, and anion vacancies' 0.2 eV."}}, "run_times": {"this_property": ["Our DFT code, r²SCAN DFPT permittivity and Born charges with their ground state (28 atoms, 36 k-points, further k-points of its own for the field's response): 30 s on 16 vCPUs (AMD EPYC).", "Our DFT code, RPA@r²SCAN dielectric matrix at one q-point with its ground state (28 atoms, 3 k-points, 1,458 empty bands, 150 eV screening cutoff): 51 s on 16 vCPUs (AMD EPYC).", "Our DFT code, DD-RSH-CAM single point (28 atoms, 16 k-points): 93 s on 16 vCPUs (AMD EPYC).", "Our DFT code, DD-RSH-CAM's screened stand-in single point with band energies (28 atoms, 16 k-points, bands at 2 k-points): 2.3 min on 16 vCPUs (AMD EPYC).", "Our DFT code, r²SCAN single point (28 atoms, 36 k-points): 7 s on 16 vCPUs (AMD EPYC).", "Our DFT code, HSE06 single point with band energies (28 atoms, 16 k-points, bands at 2 k-points): 2.2 min on 16 vCPUs (AMD EPYC).", "Our DFT code, r²SCAN single point with band energies (28 atoms, 60 k-points, bands at 4 k-points): 20 s on 4 vCPUs (AMD EPYC 9R45).", "Our DFT code, r²SCAN DFPT Γ-point phonons, permittivity and Born charges with their ground state (28 atoms, 36 k-points, further k-points of its own for the field's response): 93 s on 16 vCPUs (AMD EPYC).", "pydefect, finite-size charge corrections, 67 runs: 2 to 6 s each on 4 vCPUs, summing to 2.6 min.", "Its runs, timed or not, include those on the perfect crystal, and the semilocal search for the defect's structures."]}}